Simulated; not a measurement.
{"formula": "TlBe2PuF8", "space_group": "P-1", "property": "relaxed structure and formation energy", "method": {"name": "r²SCAN+U (U = 1 eV on Pu)", "program": "dft", "known_error": "On 18 oxides and halides of Np and Pu in our tests, each left out of the fit of its elements' energies, it missed measured formation enthalpies by 0.04 eV per atom on average, but, partly against estimated enthalpies, it put some halides 0.05 to 0.27 too low."}, "notes": ["The values with spin–orbit coupling rest on a further run, with no atom moved and the spins started along c. All the others leave it out.", "The hull is built from a list of measured and predicted phases of these elements, in the same method. Most of those were relaxed by a learned potential and then loosely by DFT, which in a few left the potential's cell as it was.", "The energies of the metals with a U, and of O₂, F₂ and Cl₂, each have a shift that is fitted to measured formation enthalpies.", "The density takes Pu's mass number as 244.", "A label such as F1 counts that element's sites, in the structure's order.", "The formation energy is relative to hcp Tl, hcp Be, Pu's fitted energy and F₂'s fitted energy.", "Our list of phases has no other structure of this formula, so none was compared.", "The moments on plutonium are the spins alone, without the orbital moment, which opposes the spin and is usually as large or larger. The real moments on plutonium, and their order, may be quite different, or they may vanish. With five 5f electrons plutonium's real moment is about 1 μB at most, and with six it is zero, so a larger spin here doesn't mean a larger real moment.", "Plutonium has no stable isotope, so this crystal is radioactive.", "The formation energy isn't corrected for spin–orbit coupling.", "In our tests on NpO₂ and PuO₂, the gap in r²SCAN+U was 0.9 to 1.4 eV too narrow (against the measured gaps in McCleskey et al., J. Appl. Phys. 113, 013515, 2013).", "With spin–orbit coupling a gap in r²SCAN+U is usually too narrow, so it needn't be nearer the real one than the gap without.", "r²SCAN+U can choose the wrong magnetic order, or give one to a crystal that really has none."], "caution": "Some of these results are doubtful; see the notes after them.", "structure": {"cell": {"a": 4.397, "b": 4.908, "c": 9.216, "alpha": 96.07, "beta": 96.26, "gamma": 115.54}, "sites": [["Tl", "1a", 0, 0, 0], ["Be", "2i", 0.4783, 0.8124, 0.2718], ["Pu", "1g", 0, 0.5, 0.5], ["F", "2i", 0.2044, 0.8685, 0.7082], ["F", "2i", 0.2128, 0.8764, 0.3532], ["F", "2i", 0.3567, 0.67, 0.113], ["F", "2i", 0.4607, 0.4058, 0.6242]], "relaxed_in": "r²SCAN+U (U = 1 eV on Pu)", "before_relaxation": {"source": "a calculated one from the Alexandria database", "space_group": "R-3", "cell": {"a": 5.173, "c": 24.501}, "sites": [["Tl", "3a", 0, 0, 0], ["Be", "6c", 0, 0, 0.2493], ["Pu", "3b", 0, 0, 0.5], ["F", "6c", 0, 0, 0.3101], ["F", "18f", 0.0079, 0.2877, 0.2238]]}}, "values": {"formation_energy_eV_per_atom": -3.441, "energy_above_hull_meV_per_atom": 67, "band_gap_eV": 2.12, "gap_is_direct": true, "least_direct_gap_eV": 2.12, "density_g_per_cm3": 5.84, "volume_Å3_per_atom": 14.65, "magnetic_order": "ferromagnetic", "kind_of_order_is_decided_in_this_method": false, "net_moment_μB_per_formula_unit": 5.0, "band_gap_with_spin_orbit_eV": 1.93, "dimensions_of_bonding": 3, "is_polar": false, "nearest_neighbours_Å": {"Be–F": 1.49, "Pu–F": 2.29, "Tl–F": 2.89}, "neighbours": {"Tl": "8 F at 2.89 to 3.02 Å [2 more F at 3.48 Å]", "Be": "4 F at 1.49 to 1.60 Å [BeF₄ tetrahedron, angles 98 to 116°]", "Pu": "8 F at 2.29 to 2.63 Å", "F1": "1 Be at 1.56 Å, 1 Pu at 2.29 Å and 1 Tl at 3.02 Å", "F2": "1 Be at 1.58 Å and 1 Pu at 2.33 Å", "F3": "1 Be at 1.49 Å and 3 Tl (1 at 2.89, 1 at 2.96 and 1 at 2.97 Å)", "F4": "1 Be at 1.60 Å and 2 Pu at 2.46 and 2.63 Å"}, "shortest_distances_of_other_pairs_Å": {"Be–Pu": 3.17, "Tl–Be": 3.51}, "lowest_mixture_of_other_formulas": [{"formula": "TlBeF3", "space_group": "Pnma", "share_of_atoms": 0.417, "formation_energy_eV_per_atom": -2.925, "structure_is_from": "Alexandria"}, {"formula": "PuF3", "space_group": "P6_3cm", "share_of_atoms": 0.333, "formation_energy_eV_per_atom": -4.229, "structure_is_by_analogy": true}, {"formula": "BeF2", "space_group": "P3_121", "share_of_atoms": 0.25, "formation_energy_eV_per_atom": -3.517, "structure_is_from": "the Materials Project"}], "energy_above_that_mixture_meV_per_atom": 67}, "notes_on_the_results": {"notes": ["DFT reaches this structure both by itself and after a learned potential has taken the relaxation's first steps. No distortion of lower symmetry was looked for, except any that an order of spins or orbitals brings, so the crystal may be unstable against one.", "The lowest orders that were compared lie within 1 meV per magnetic atom of each other, so in this method the crystal would order only below about 10 K, if at all, unless other pairs of spins couple more strongly.", "The crystal's relaxation began in space group R-3 with 12 atoms in the primitive cell, and didn't keep that symmetry.", "Through its 8 F, Tl shares edges with 6 Tl and 2 Be, and corners with 4 Be and 2 Pu. Through its 4 F, Be shares edges with 1 Tl and 1 Pu, and corners with 2 Tl and 2 Pu. Through its 8 F, Pu shares edges with 2 Be and 2 Pu, and corners with 2 Tl and 4 Be.", "The magnetic order is undecided, since the lowest states are too close to rank with confidence.", "The gap depends on the order: in r²SCAN+U and on the same k-points, another state, with opposed spins and no net moment, has a gap that is 0.07 eV wider.", "Occupations of the f shells' natural orbitals, out of 1 for each spin, with U = 1 eV on Pu: Pu, majority 1.00, 0.99 × 4, 0.06, 0.05 and minority 0.04 × 2, 0.02 × 2, 0.01 × 3. These 5f orbitals are found without spin–orbit coupling, which would mix them, so the real states are combinations of them.", "The electrons with a U may settle in several states, and this is the lowest that a search found in this cell. The orbitals with a U have less symmetry than the starting structure, and the atoms were free to follow. An order of f orbitals can distort a crystal far more here than it really does.", "The band gap is direct, at Γ. Both edges of the gap belong to the majority spin. The valence bands are as high at the zone-boundary point k = (0, 0, 0.5), to within 0.01 eV. Here k is in the reciprocal axes of the conventional cell."]}, "run_times": {"relaxation_and_ground_state": ["The learned potential PET-OMat, first guess at the structure, which DFT may not use (12 atoms): 12 s on 4 vCPUs (AMD EPYC).", "r²SCAN+U single point, 18 runs (12 atoms, spin-polarised): from 17 s (32 k-points, light settings) to 83 s (128 k-points, light settings) on 4 vCPUs, summing to 13 min.", "r²SCAN+U single point, 10 runs (24 atoms, spin-polarised, light settings): from 13 s to 30 s (both of those: 20 k-points) on 16 vCPUs (Intel Xeon), summing to 3.5 min.", "r²SCAN+U search for the lowest filling of the orbitals, 5 runs (12 atoms, spin-polarised, light settings): from 20 s to 93 s (both of those: 18 k-points) on 4 vCPUs, summing to 4.3 min.", "r²SCAN+U relaxation, unconverged (12 atoms, 49 k-points, spin-polarised, 30 steps): 7.9 min on 16 vCPUs (Intel Xeon).", "r²SCAN+U relaxation, 9 runs (spin-polarised): from 46 s (12 atoms, 72 k-points, 3 steps) to 5.3 min (12 atoms, 60 k-points, 24 steps) on 16 vCPUs (Intel Xeon), summing to 24 min.", "r²SCAN+U relaxation (12 atoms, 32 k-points, spin-polarised, 5 steps): 2.1 min on 4 vCPUs (Intel Xeon).", "r²SCAN+U relaxation, stopped by an error, 2 runs (spin-polarised, 30 steps): 8.0 min (12 atoms, 60 k-points) and 9.2 min (24 atoms, 30 k-points) on 16 vCPUs (Intel Xeon).", "r²SCAN+U single point with band energies, 2 runs (12 atoms, 224 k-points, spin-polarised): 54 s (bands at 30 k-points) and 62 s (bands at 227 k-points) on 16 vCPUs (Intel Xeon).", "r²SCAN+U single point with band energies (12 atoms, 40 k-points, bands at 17 k-points, spin-polarised): 42 s on 4 vCPUs (Intel Xeon).", "r²SCAN+U+SOC single point with band energies, 2 runs (12 atoms, 40 k-points): 81 s (bands at 17 k-points) and 6.6 min (with a search for the band edges over many further k-points) on 16 vCPUs (Intel Xeon).", "Together these used 18 vCPU-hours."]}}